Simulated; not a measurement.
{"formula": "Y8Sn5Sb", "space_group": "I-4", "property": "magnetic moments under pressure", "method": {"name": "r²SCAN, from cells of slightly less and more volume with the shape and atoms relaxed, at 0 K", "program": "dft", "known_error": "In our tests of r²SCAN on three strongly magnetic metals, the net moment's fall with pressure was within 12% of the measured one in two of them, but three times too small in YFe₂, and in 29 crystals whose d ln m/d ln V was 1 or more, another meta-GGA found no magnetic order in half, and typically differed by a factor of two in the rest."}, "notes": ["The values leave out spin–orbit coupling."], "caution": "The crystal's structure or ground state is in some doubt; see the notes after the results.", "values": {"log_moment_slope_with_log_volume": 1.48, "hydrostatic_bulk_modulus_GPa": 64.2}, "structure": {"cell": {"a": 9.282, "c": 9.286}, "sites": [["Y", "8g", 0.0705, 0.1787, 0.3045], ["Y", "8g", 0.0713, 0.3197, 0.9439], ["Sn", "2a", 0, 0, 0], ["Sn", "8g", 0.1256, 0.2501, 0.6241], ["Sb", "2c", 0, 0.5, 0.25]], "relaxed_in": "r²SCAN", "starting_structure": "a calculated one from the Alexandria database"}, "ground_state": {"method": "r²SCAN", "program": "dft", "energy_above_hull_meV_per_atom": 21, "magnetic_order": "ferromagnetic", "kind_of_order_is_decided_in_this_method": false}, "notes_on_the_results": {"notes": ["With 2% less and more volume (steps of 0.02 in ln V), and the shape and atoms relaxed, in the same magnetic order, the pressure changes by +1.34 and −1.23 GPa, which is a bulk modulus of 64.2 GPa. Each 1% of volume changes a by 0.33% and c by 0.34%.", "The integral of the spin density's size, which is 0.09 μB per atom, changes by −3.23% when squeezed and by +2.67% when stretched, so d ln m/d ln V is 1.48. The net moment changes by −0.024 and +0.019 μB per formula unit.", "The remaining notes are on the crystal's structure and ground state.", "The magnetic order is undecided, since no order with opposed spins was tried. DFT often gives a metal weak moments that the real one lacks, so this one's may not be real."]}, "run_times": {"this_property": ["r²SCAN relaxation in a fixed cell, 5 runs (14 atoms, 6×6×6 k-mesh, spin-polarised): from 81 s (2 steps) to 4.4 min (4 steps) on 16 vCPUs (Intel Xeon), summing to 12 min."]}}